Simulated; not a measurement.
{"formula": "MgAl2SiN4", "space_group": "I-42m", "property": "point defect", "of": {"defect": "Sc on Mg's site"}, "method": {"name": "HSE06 supercell at one k-point, with the atoms held where r²SCAN left them after a search in PBEsol, and corrected for its size", "program": "VASP 6.6.1, with our DFT code for the band gap and the permittivities, and pydefect 0.10.1 for the correction"}, "notes": ["Charges from +1 to −1 were calculated, in a supercell of 80 atoms whose images lie 9.5 Å apart. There, at one mean-value k-point, away from Γ, VASP relaxed ten defect structures with PBEsol, and then, with r²SCAN, the best at each charge that the defect held. A relaxation stops, often at its first step in the second functional, once it is predicted to gain under 4 meV more in the first or 8 meV in the second, and that gain is counted. One that runs out of steps may have up to 50 meV left. The size correction (after Kumagai and Oba) uses a static permittivity of 7.8 to 8.6 by axis.", "Where Sc has a partly filled d or f shell, its levels are less sure, since its structures and spins come from semilocal functionals, and a hybrid too can misplace such a shell.", "Only the nearest neighbours are listed, so longer bonds may be left out.", "The remaining notes are on the crystal's structure and ground state.", "The gap in r²SCAN is typically 20 to 30% too narrow, by our tests."], "caution": "Some of these results are doubtful; see the notes after them.", "values": {"host_band_gap_eV": 4.48, "stable_charges": [1, 0], "further_charges_may_be_stable": true, "transition_levels": [{"charges": "+1/0", "above_valence_band_eV": null, "below_conduction_band_eV": null}]}, "structure": {"cell": {"a": 4.466, "c": 8.417}, "sites": [["Mg", "2a", 0, 0, 0], ["Al", "4d", 0, 0.5, 0.25], ["Si", "2b", 0, 0, 0.5], ["N", "8i", 0.2211, 0.2211, 0.3737]], "relaxed_in": "r²SCAN", "starting_structure": "a calculated one from the Alexandria database"}, "ground_state": {"method": "r²SCAN", "program": "our DFT code", "energy_above_hull_meV_per_atom": 43, "magnetic_order": "none"}, "notes_on_the_results": {"notes": ["VASP then ran HSE06 on two of the defect's structures and on the perfect cell, with the atoms held. Those are the states that were stable in r²SCAN or might become so, with any other spin that lay lowest in PBEsol but that neither of the two could hold, and the hybrid hasn't tested any other charge. The valence-band top is the perfect cell's highest level, moved by r²SCAN's step from its k-point to the true top, and the gap of 4.5 eV is HSE06's by our DFT code.", "As the Fermi level rises through the gap, the defect's charge goes from +1 to 0. (+1/0) isn't settled: at a charge of 0, the study in r²SCAN, with self-interaction taken out, traps its electron, and the hybrid binds it less than that study does, and by under 0.6 eV if at all, on a structure from that study. It isn't known whether the defect can turn negative.", "Counting from the valence-band top, the study from r²SCAN's energies, in the same gap, has (+1/0) at 4.05 eV. That study's energy at a charge of 0 isn't plain r²SCAN's, whose self-interaction tends to spread a carrier. The trapped electron's energy is taken from its orbital, as calculated in the same structure without that carrier.", "At a charge of +1, it has 4 N at 2.07 Å, where Mg had 4 N at 2.06 Å.", "With self-interaction taken out, the study in r²SCAN traps an electron 0.43 eV from the conduction-band bottom, at a charge of 0. Methods can differ by half an eV or more on such a carrier, even on one structure.", "These further numbers aren't settled. A state at a charge of 0 isn't counted, since a carrier is bound less than in r²SCAN with its self-interaction taken out. If it is counted, then by HSE06's own states, at +1 and 0, (+1/0) lies 0.00 eV inside the conduction band.", "No starting structure put a second electron into the first one's distortion, so a state with two may lie lower than any here, which would deepen its level or add one.", "HSE06 often makes so wide a gap too narrow, by a few tenths of an eV or, in the widest, by over 2 eV, so levels may lie further from one edge or both than is given, and one just inside the true gap may be missed."], "on_the_method": {"known_error": "Twenty donors' levels were 0.13 eV from measured ones on average, but the eight deeper than 0.1 eV were 0.3 off and the worst 1.2."}}, "run_times": {"this_property": ["Our DFT code, r²SCAN single point (8 atoms, 5×5×5 k-mesh): 6 s on 4 vCPUs (AMD EPYC).", "Our DFT code, HSE06 single point with band energies (8 atoms, 75 k-points, bands at 4 k-points): 20 s on 16 vCPUs (AMD EPYC).", "Our DFT code, r²SCAN single point with band energies (8 atoms, 245 k-points, bands at 4 k-points): 7 s on 4 vCPUs (AMD EPYC).", "Our DFT code, r²SCAN DFPT Γ-point phonons, permittivity and Born charges with their ground state (8 atoms, 5×5×5 k-mesh, further k-points of its own for the field's response): 16 s on 4 vCPUs (Intel Xeon 6975P-C).", "pydefect, finite-size charge corrections, 18 runs: 2 to 4 s each on 4 vCPUs (AMD EPYC), summing to 44 s.", "Its runs, timed or not, include those on the perfect crystal, and the semilocal search for the defect's structures."]}}